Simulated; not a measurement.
{"formula": "FePt6Zn5", "space_group": "Immm", "property": "electric field gradients and quadrupole couplings", "method": {"name": "r²SCAN", "program": "dft", "known_error": "These runs use the DFT code's usual PAW data, as the ground state did."}, "notes": ["The gradients are for atoms at rest. Vzz is the tensor's principal value of largest size. A coupling is the size of eQVzz/h, for the isotope's tabulated quadrupole moment Q (Stone, IAEA, INDC(NDS)-0833, 2021). A site's number counts its element's sites in the structure's order.", "Spin–orbit coupling is left out, which can move the gradients at and beside Pt. In our tests it moved some heavy elements' by next to nothing, and Bi's in Bi₂Se₃ by over half.", "The gradients are those of the magnetic state, whose order, uneven filling of the orbitals or slight distortion can give a site a gradient or an asymmetry that the structure's symmetry forbids. Where it makes a site's atoms differ, the largest is given. An NQR line leaves out the hyperfine field of that order, which would split it.", "The remaining notes are on the crystal's structure and ground state.", "r²SCAN puts the magnetic metals Cr, Fe and Co too low in energy beside many of their compounds, so one that has been made can seem unstable, most of all where that element is among its competing phases.", "r²SCAN can give a metal moments that are too large, or that the real one lacks, and can choose the wrong order."], "caution": "Some of these results are doubtful; see the notes after them.", "values": {"sites": {"Fe": {"Vzz_1e21_V_per_m2": -1.27, "asymmetry": 0.38}, "Pt1": {"Vzz_1e21_V_per_m2": 15.1, "asymmetry": 0.3, "Vzz_axis": "along b"}, "Pt2": {"Vzz_1e21_V_per_m2": 17.7, "asymmetry": 0.11, "Vzz_axis": "along b"}, "Zn1": {"Vzz_1e21_V_per_m2": -2.64, "asymmetry": 0.05, "isotope": "67Zn", "quadrupole_coupling_size_MHz": 7.78, "highest_NQR_line_MHz": 2.33}, "Zn2": {"Vzz_1e21_V_per_m2": -2.13, "asymmetry": 0.14, "isotope": "67Zn", "quadrupole_coupling_size_MHz": 6.29, "highest_NQR_line_MHz": 1.88}, "Zn3": {"Vzz_1e21_V_per_m2": -1.69, "asymmetry": 0.02, "isotope": "67Zn", "quadrupole_coupling_size_MHz": 4.99, "highest_NQR_line_MHz": 1.5}}}, "structure": {"cell": {"a": 4.042, "b": 6.96, "c": 12.072}, "sites": [["Fe", "2a", 0, 0, 0], ["Pt", "4h", 0, 0.2544, 0.5], ["Pt", "8l", 0, 0.2477, 0.1665], ["Zn", "2d", 0.5, 0, 0.5], ["Zn", "4i", 0, 0, 0.3353], ["Zn", "4j", 0.5, 0, 0.1669]], "relaxed_in": "r²SCAN", "starting_structure": "a calculated one from the Alexandria database"}, "ground_state": {"method": "r²SCAN", "program": "dft", "energy_above_hull_meV_per_atom": 12, "magnetic_order": "antiferromagnetic", "kind_of_order_is_decided_in_this_method": false}, "notes_on_the_results": {"notes": ["By Löwdin's projections in the DFT code, Pt1's d orbitals hold 9.25 electrons, and dxy + dx²−y² − (dxz + dyz)/2 − dz² is −0.06, with z along the axis of Vzz; Pt2's d orbitals hold 9.28 electrons, and dxy + dx²−y² − (dxz + dyz)/2 − dz² is −0.06, with z along the axis of Vzz. These counts move charge from anions to cations, so they compare only between sites with like neighbours, and to about 0.03 electron. A positive imbalance makes Vzz more positive, but uneven p orbitals, which aren't counted, often outweigh it.", "The gradient at Pt1 and Pt2 is what is left of large parts that cancel.", "At Fe, Zn1, Zn2 and Zn3, a coarser mesh of k-points may change the gradient by up to a quarter, or by 0.04 × 10²¹ V/m² where it is small.", "We haven't compared a gradient at Pt1 and Pt2 with measurement, so the known error doesn't cover it.", "The remaining notes are on the crystal's structure and ground state.", "The magnetic order is undecided, since the lowest states are too close to rank with confidence."]}, "run_times": {"this_property": ["r²SCAN single point with electric field gradients (24 atoms, 576 k-points, spin-polarised): 2.8 min on 16 vCPUs (Intel Xeon).", "r²SCAN single point with electric field gradients on a coarser k-mesh as a check, 3 runs (24 atoms, 294 k-points, spin-polarised): 2.6 to 3.8 min each on 16 vCPUs (Intel Xeon), summing to 9.0 min.", "r²SCAN search for the lowest filling of the orbitals with electric field gradients on a coarser k-mesh as a check (24 atoms, 294 k-points, spin-polarised): 3.7 min on 16 vCPUs (Intel Xeon).", "r²SCAN single point (24 atoms, 288 k-points, spin-polarised): 94 s on 16 vCPUs (AMD EPYC).", "Together these used 4.5 vCPU-hours."]}}